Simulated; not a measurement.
{"formula": "SiO2", "space_group": "C222_1", "property": "surface energy and band edges", "of": {"face": "(0 0 1)", "termination": "half a plane of O, with Si at 1.54 Å beneath it as cut"}, "method": {"name": "r²SCAN on a slab", "program": "dft"}, "notes": ["The cut leaves half of one plane on each side, and a face that ends in a whole plane can have very different values.", "The cut breaks 4.6 Si–O (1.60 Å) bonds per nm², for the two new faces together.", "The slab is bare and stoichiometric. A learned potential (PET-OMat) chose its cut and starting positions, from which r²SCAN relaxed it.", "The remaining notes are on the crystal's structure and ground state.", "The gap in r²SCAN is typically 20 to 30% too narrow, by our tests."], "caution": "Some of these results are doubtful; see the notes after them.", "structure": {"cell": {"a": 4.933, "b": 8.82, "c": 8.209}, "sites": [["Si", "8c", 0.0906, 0.1639, 0.4372], ["O", "4a", 0.809, 0, 0], ["O", "4b", 0, 0.1542, 0.25], ["O", "8c", 0.161, 0.2181, 0.9515]], "relaxed_in": "r²SCAN", "starting_structure": "a calculated one from the Materials Project", "slab": {"atoms": 48, "thickness_A": 16.4, "surface_cell": {"a": 4.93, "b": 8.82, "gamma": 90.0}}}, "values": {"surface_energy_J_per_m2": null, "ionisation_energy_eV": null, "electron_affinity_eV": null}, "ground_state": {"method": "r²SCAN", "program": "dft", "energy_above_hull_meV_per_atom": 9, "magnetic_order": "none"}, "notes_on_the_results": {"notes": ["More than 3.5 Å below the face, neighbouring atoms move 1.2 Å against each other as the slab relaxes, so it may no longer be a piece of this crystal. So its figures are unreliable, and none is given as a value.", "The remaining notes are on the crystal's structure and ground state.", "The crystal's relaxation began in space group P2_1 with 12 atoms in the primitive cell, and ended within 0.03 Å of the higher symmetry of space group C222_1.", "The crystal lies 9 meV per atom above another structure of this formula, a measured one (COD 9005017) in space group P3_221."], "on_the_method": {"known_error": "None applies, since it gives no value."}}, "run_times": {"this_property": ["The learned potential PET-OMat, first guess at the structure, which DFT may not use (12 atoms): 9 s on 4 vCPUs (AMD EPYC).", "The learned potential PET-OMat, screening and relaxations of candidate slabs, 3 runs (at most 128 atoms): from 2.5 min (1 face) to 11 min (13 faces) on 16 vCPUs, summing to 18 min.", "r²SCAN relaxation in a fixed cell, 4 runs (cell with vacuum): from 21 s (36 atoms, 8 k-points, 7 steps) to 82 s (48 atoms, 8 k-points, 26 steps) on 16 vCPUs (AMD EPYC), summing to 3.6 min.", "r²SCAN single point, 5 runs: from 10 s (12 atoms, 72 k-points) to 31 s (36 atoms, 12 k-points, cell with vacuum) on 4 vCPUs (AMD EPYC), summing to 92 s.", "r²SCAN single point, 3 runs (cell with vacuum): from 19 s (60 atoms, 12 k-points) to 27 s (48 atoms, 15 k-points) on 16 vCPUs (AMD EPYC), summing to 70 s.", "r²SCAN single point with band energies (60 atoms, 12 k-points, bands at 22 k-points, cell with vacuum): 52 s on 16 vCPUs (AMD EPYC).", "r²SCAN single point with band energies, 2 runs (12 atoms, bands at 1 k-point): 8 s (32 k-points) and 8 s (48 k-points) on 4 vCPUs (AMD EPYC).", "HSE06 single point with band energies (12 atoms, 32 k-points, bands at 1 k-point): 10 s on 16 vCPUs (AMD EPYC).", "HSE06 single point (36 atoms, 6 k-points, cell with vacuum): 41 s on 16 vCPUs (AMD EPYC).", "Together these used 6.6 vCPU-hours.", "These runs were for 3 cuts of its faces together."]}}